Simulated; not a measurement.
{"formula": "Nb6Rh5Ir", "space_group": "Immm", "property": "orbital make-up of the electronic states", "method": {"name": "r²SCAN, with Löwdin's projections of the states", "program": "our DFT code", "known_error": "In our tests on 61 crystals, our DFT code and VASP agreed within 0.05 eV on a centre and 1 point on a share nine times in ten, but another choice of orbitals often changes a share by 10 to 60% of itself, and typically moves a centre by 0.1 eV, or by 0.3 for an early metal's d and 0.7 for a metal's p."}, "notes": ["Our DFT code projects the states on free atoms' orbitals, made orthogonal by Löwdin's method, and our own script averages over energy, so counts and shares are approximate.", "A shell's centre is the mean energy of the middle 80% of its filled states, over all its element's atoms, and its marks are the means around their 10% and 90% points. Its count includes its share of the bonds, so a formally empty shell has one too.", "Energies are from the Fermi level, and states are counted down to −12 eV, or −17 for Nb 4d. A shell may have gaps between its marks, so its centre is a mean and needn't be a level. Weight in a distant band can pull a mark far out, and the centre too.", "Densities of states are of both spins, and are converged to about 5%, except beside narrow peaks and in dips. Those at the Fermi level are averaged over about 0.1 eV, so beside a steep edge they take in its tail.", "The rest of the states lies in shells that aren't named, such as most elements' outer s, or in no orbital, as between the atoms. Most metals' empty p shells aren't projected on, so their neighbours' counts and shares take in part of that weight.", "These states are calculated without spin–orbit coupling, which would split Ir 5d."], "structure": {"cell": {"a": 4.035, "b": 7.699, "c": 12.096}, "sites": [["Nb", "4g", 0, 0.2503, 0], ["Nb", "8l", 0, 0.2499, 0.3335], ["Rh", "2b", 0, 0.5, 0.5], ["Rh", "4i", 0, 0, 0.1668], ["Rh", "4j", 0.5, 0, 0.3327], ["Ir", "2c", 0.5, 0.5, 0]], "relaxed_in": "r²SCAN", "starting_structure": "a calculated one from the Alexandria database"}, "values": {"filled_shells": {"Nb 4d": {"electrons_per_atom": 4.1, "centre_eV": -2.51, "lower_mark_eV": -4.9, "upper_mark_eV": -0.4}, "Rh 4d": {"electrons_per_atom": 8.2, "centre_eV": -2.97, "lower_mark_eV": -4.7, "upper_mark_eV": -1.1}, "Ir 5d": {"electrons_per_atom": 7.8, "centre_eV": -3.31, "lower_mark_eV": -5.0, "upper_mark_eV": -1.2}}, "states_at_the_fermi_level_per_eV_per_atom": 0.79, "mean_states_per_eV_per_atom_in_ranges_from_the_fermi_level": {"−1.5 to 0 eV": 1.02, "−0.3 to 0 eV": 0.82, "0 to 0.3 eV": 0.78, "0 to 1.5 eV": 0.67}, "shares_at_the_fermi_level_percent": {"Nb 4d": 61, "Rh 4d": 22, "Ir 5d": 4, "the rest": 13}, "states_at_the_fermi_level_per_eV_per_atom_of_its_element": {"Nb 4d": 0.96, "Rh 4d": 0.42, "Ir 5d": 0.38}}, "ground_state": {"method": "r²SCAN", "program": "our DFT code", "energy_above_hull_meV_per_atom": 29, "magnetic_order": "none"}, "notes_on_the_results": {"notes": ["Within 1.5 eV of the Fermi level the density of states, per eV and atom and averaged over about 0.1 eV, is highest (1.34) at −0.80 eV. Within 1.5 eV of the Fermi level it is lowest (0.55) at +0.70 eV."]}, "run_times": {"this_property": ["Our DFT code, r²SCAN single point with density of states (12 atoms, 10×10×10 k-mesh, 18×18×18 k-mesh for the density of states): 88 s on 16 vCPUs (AMD EPYC)."]}}